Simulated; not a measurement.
{"formula": "Zn", "space_group": "P6_3/mmc", "property": "the elastic constants, and the bulk, shear and Young's moduli", "method": {"name": "small strains, starting from the crystal as relaxed in revPBE+D3", "program": "our DFT code", "run_in": "revPBE+D3", "as_run": ["Our DFT code strained the relaxed crystal, in revPBE+D3."], "by_quantity": ["bulk modulus: revPBE+D3, Hill's mean"], "in_general": "The cell is strained slightly along each independent direction, its atoms are relaxed, and the elastic constants are read from the stresses, in the ground state's own method and magnetic order. The moduli are Hill's means for a dense polycrystal at 0 K. They say how a perfect crystal gives at first, and nothing of when it yields or breaks. Our DFT code, VASP or ABINIT gives the forces and stresses, and our own scripts fit the constants to them. Outside our DFT code they also relax the atoms, and they correct VASP's stress for its cutoff."}, "notes": ["Our DFT code strained the relaxed crystal, in revPBE+D3."], "values": {"bulk_modulus_in_GPa": 90, "shear_modulus_in_GPa": 51, "Young's_modulus_in_GPa": 129}, "structure": {"cell": {"a": 2.612, "c": 4.673}, "sites": [["Zn", "2c", "1/3", "2/3", 0.25]], "relaxed_in": "revPBE+D3", "starting_structure": "a measured one from the Crystallography Open Database"}, "notes_on_the_results": {"notes": ["Elastic constants in GPa (atoms relaxed under strains of about 2%, x along a and y in the plane of a and b): C₁₁ = 204, C₁₂ = 53.6, C₁₃ = 67.6, C₃₃ = 89.2, C₄₄ = 50.6.", "A polycrystal, by Hill's mean: bulk modulus 90.4 GPa, shear modulus 51.1 GPa, Young's modulus 129 GPa, Poisson's ratio 0.26."]}, "run_times": {"this_calculation": ["Our DFT code, revPBE+D3 relaxation in a fixed cell for the elastic constants, 2 runs (2 atoms, 17,298 k-points, 1 step): 7 to 8 s each on 4 vCPUs (Intel Xeon).", "Our DFT code, revPBE+D3 relaxation in a fixed cell for the elastic constants, 2 runs (2 atoms, 17,298 k-points): 10 s (2 steps) and 21 s (3 steps) on 16 vCPUs (AMD EPYC).", "Together these used 9.3 vCPU-minutes."]}}